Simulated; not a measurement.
{"formula": "Bi", "space_group": "C2/m", "property": "dilute substitutional solute", "of": {"solute": "Y"}, "method": {"name": "r²SCAN+rVV10 supercell, relaxed in a fixed cell and corrected for its strain", "program": "dft", "known_error": "In pure non-magnetic metals, plain r²SCAN missed 22 measured heats of solution by 0.13 eV on average and up to 0.5, 32 changes of volume by 0.6 Å³ and up to 3.8, with transition metals' the worst, and 18 bindings with a vacancy by 0.07 eV and up to 0.2, and all three heats at saturation were 0.3 to 0.7 eV too high."}, "notes": ["One atom of Y took the place of one of Bi in a supercell of 48 atoms that repeats every 12.6 Å, and the atoms were relaxed in the fixed cell.", "The values leave out spin–orbit coupling."], "caution": "The crystal's structure or ground state is in some doubt; see the notes after the results.", "values": {"replaces": "Bi", "heat_of_solution_from_its_element_eV": -1.28, "the_same_with_the_replaced_atom_put_in_its_reference_form_eV": -1.35, "heat_of_solution_at_saturation_eV": null, "change_of_volume_Å3_per_solute_atom": 1.5}, "structure": {"cell": {"a": 6.79, "b": 6.233, "c": 3.318, "beta": 109.23}, "sites": [["Bi", "4i", 0.2411, 0, 0.1223]], "relaxed_in": "r²SCAN+rVV10", "starting_structure": "a calculated one from the Materials Project"}, "ground_state": {"method": "r²SCAN+rVV10", "program": "dft", "energy_above_hull_meV_per_atom": 66, "magnetic_order": "none"}, "notes_on_the_results": {"notes": ["Its heat of solution is −1.28 eV, counted from hcp Y (space group P6_3/mmc, ferromagnetic in r²SCAN+rVV10, unlike the real metal; the moments lower that metal by about 40 meV per Y atom), so dissolving it gives off heat. At saturation the heat is 1.00 eV, with a chemical potential, counted from the element at 0 K, of −2.28 eV for Y, in equilibrium with elemental Bi and solid YBi from the Materials Project. The higher the heat at saturation, the less dissolves. The host lies 66 meV per atom above the reference form of its element. The replaced atom is counted as joining the host itself, but the solute's chemical potential at saturation is the one beside that form, so where a compound sets it, that heat is lower than it would be beside the host. The heat at saturation isn't settled for this form of the host, and is only for information.", "Relaxing moves the nearest atoms: 6 Bi by between 0.68 Å inwards and 0.28 Å outwards. The Y ends 0.82 Å off the site, and as nearest neighbours has 7 Bi at 3.17 to 3.34 Å. By the cell's stress and the host's bulk modulus, each atom of Y would swell the crystal by 1.5 Å³, or 5% of a mean atom's volume. One Bi lies 7.6 Å away, about as far as the supercell reaches, yet its bond to one Bi, which is 4.7 Å from the defect, goes from 3.32 to 3.22 Å. So the distortion may be that of the defect and its copies together, and a lone one's may differ. The solute is set against the supercell relaxed without it, which lies 0.04 eV above the undistorted crystal. This state has no moments, and no run started with one on the solute.", "No site between the atoms was calculated. The cell was relaxed again after the Y had been pushed 0.3 Å off its place, so that no symmetry could hold it. That gained no more than 0.02 eV. A lower form may still have been missed. Zero-point motion and the entropy of vibrations are left out.", "The remaining notes are on the crystal's structure and ground state.", "Started from a learned potential's guess instead, DFT relaxes the crystal into another form, with space group Pm-3m and 33.80 Å³ per atom, which is 13 meV per atom lower.", "Another structure of this formula, a measured one (COD 9009658) in space group R-3m, lies 66 meV per atom below the crystal."]}, "run_times": {"this_property": ["Choice of a supercell: 3 s on 16 vCPUs (Intel Xeon).", "r²SCAN+rVV10 single point (2 atoms, 2,160 k-points): 16 s on 16 vCPUs (AMD EPYC).", "r²SCAN+rVV10 single point, 4 runs: from 13 s (2 atoms, 2,160 k-points) to 4.5 min (48 atoms, 90 k-points) on 16 vCPUs (Intel Xeon), summing to 6.9 min.", "r²SCAN+rVV10 relaxation in a fixed cell, 3 runs (48 atoms, 12 k-points): from 94 s (9 steps) to 3.0 min (8 steps) on 16 vCPUs (Intel Xeon), summing to 6.8 min.", "Together these used 3.7 vCPU-hours.", "Its runs, timed or not, include those on the perfect crystal, but not any shared ones behind its elements' energies and its competing phases."]}}